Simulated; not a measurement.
{"property": "core-level binding energies and their shifts (XPS)", "surface": "bare InP(110)", "species": "What this step leaves on the surface.", "step": "Dissociative adsorption, on bare InP(110): WF₆ dissociates at its bond to F", "equation": "WF₆ → WF₅* + F*", "notation": "A star marks what is bound to the surface.", "molecules": ["WF₆, tungsten hexafluoride"], "structure_from": "r²SCAN+rVV10 in our DFT code relaxed it, after a search with a learned potential. In that functional the step's energy is -0.47 eV, where a negative one is downhill. That doesn't show that the step occurs, and the product may have lower forms.", "series": ["Core levels after a step on several surfaces: WF₆ dissociates at its bond to F, changing the surface"], "slab": "The slab was cut from the bulk crystal, with 5 atomic layers and a bare, relaxed back. The lowest 2 are held. Here its cell has 30 In, 30 P, W and 6 F in all, on 1.47 nm², which makes 0.68 of the added species per nm².", "definition": "A binding energy is the energy that takes one electron out of that atom's core shell, with the other electrons relaxed and the nuclei held, as in the main line of an X-ray photoelectron spectrum (XPS). It counts from the clean face's vacuum level, with the substrate's own lines held where they are on the clean face, as spectra are aligned in practice. A measured spectrum counts from the sample's Fermi level, and so lies several eV lower, so it's the distances between the lines here, the substrate's included, that compare with one. A shift is this line less the other, so that a positive one is a higher binding energy. Its initial-state part is the change in the depth of the shell's Kohn–Sham level without a hole, and its final-state part is the rest, which is negative where the hole is better screened. Satellites, multiplets and vibrations are left out.", "method": "Plane-wave PAW DFT in VASP 6.6.1, in r²SCAN, HSE06 and PBEsol, all on that one structure, with a cutoff of 450 eV, real-space projectors, Gaussian smearing of 0.05 eV, a shifted 2×2 mesh, and the Coulomb kernel cut off across the vacuum. The PAW files are In_d, P_GW, W_sv_GW and F. Each energy is the difference of two self-consistent total energies, with and without the hole (ΔSCF). The hole is spherical and has no spin, and the rest of the core is frozen. The runs have no spin. The electron leaves the slab. Our own classical correction turns the thin slab, with a hole in every cell, into a thick solid with one hole. It treats the hole as a charge in a layered dielectric (after Komsa and Pasquarello, Phys. Rev. Lett. 110, 095505, 2013), whose permittivity is the slab's own answer to a field in r²SCAN. With a hole the bands' fillings are held, with few or no empty bands, so VASP's warnings of too few bands and of their order are expected. The energy is minimised until a step gains under 3 meV, or for at most 16 steps (twice, if those still gain over 30), in PBEsol from the ground state's orbitals, and then in each other functional from the last one's. That aims at the state which grows out of the ground state, though where the hole pulls an empty level down, electrons can drift into it. HSE06 took one point of that mesh, plus r²SCAN's change from there to the whole mesh. Charges are Bader's, from critic2, and count the hole's own. They're only a rough guide to a shift, since a hole makes its atom's basin swell, and the border between two atoms of one element moves easily. So a species' gain of Bader electrons overstates what the hole draws from the slab, most of all where its atom is bonded to the surface. A bond here is a distance within about 0.4 Å of the sum of two covalent radii.", "scale": "The calculation gives only differences, so each functional is made to match one measured line of each element, which no shift depends on: W 4f7/2 at 31.4 eV from the Fermi level in tungsten (as given by the X-Ray Data Booklet), with HSE06 made to match r²SCAN on a smaller cell of it; F 1s at 694.31 eV in HF gas (as given by Beach, 1985); In 3d5/2 at 443.9 eV from the Fermi level in indium (as given by the X-Ray Data Booklet), with HSE06 made to match r²SCAN on InMe3 gas instead; P 2p3/2 at 137.04 eV in PH3 gas (our estimate from the 136.87 eV of Perry et al., 1974, on a later calibration). ", "known_errors": "Our lab check was on bare and ended faces of Si, Ge, diamond and SiC, small organic molecules on Si and Ge, and bare III–V faces. r²SCAN missed 31 measured shifts between two lines of one element in one sample by 0.12 eV on average, or 25% of their mean size (HSE06 by 0.12 eV and PBEsol by 0.14 eV), and by 0.6 at most, and had the right sign in 24 of the 25 of 0.2 eV or more. It missed 6 distances between lines of unlike elements by 0.17 eV on average, or 0.06% (HSE06 by 0.16 eV and PBEsol by 0.24 eV), and by 0.3 at most. In a change of those from one species or surface to another it missed by 0.23 eV, or 25% of the changes' mean size. That met our own marks. It had no case like this one, with such a species on this sort of substrate, so these values' errors may be larger. A transition metal's own line in a compound is less sure: r²SCAN missed 6 measured shifts of Ti, Cr, Fe and Co between gases by 0.45 eV on average, or 18% (HSE06 by 0.30 eV). The scale of W and In is set in a metallic crystal, and carries over to other materials less well. On such scales r²SCAN's binding energies of gases were off from measurements by -0.1 to +0.1 eV for Sn, -1.2 to -0.3 eV for Ti, -1.1 to -0.3 eV for Cr, +0.3 to +0.4 eV for Fe and +0.2 to +0.9 eV for Co (at most 0.3%), and no other element was tested. A distance between such a line and another element's has that error too, and shifts between like compounds should be surer. On the molecules by which we chose the PAW files, r²SCAN's shifts differed on average from those of all-electron PySCF, whose whole core relaxes, by 0.07 eV for W (1%; 4 molecules; 0.03 eV in the final-state part alone), 0.03 eV for F (3%; 8 molecules; 0.01 eV in the final-state part alone), 0.04 eV for In (2%; 3 molecules; 0.08 eV in the final-state part alone) and 0.25 eV for P (7%; 6 molecules; 0.10 eV in the final-state part alone). In tests on a few insulators and semiconductors, a line moved by 0.03 eV on average and 0.16 at most with the holes twice as far apart, at the same coverage (21 holes, in PBEsol); by 0.03 eV on average and 0.10 at most with a thicker slab (9 holes, in PBEsol); by 0.01 eV on average and 0.08 at most with a finer k-mesh (15 holes, in PBEsol); by 0.03 eV on average and 0.13 at most with a cutoff of 600 eV and exact projectors (9 holes, in r²SCAN). Between our thin slabs of one compound, the distance of the substrate's own lines from each other varies by up to about 0.4 eV (0.7 in SrTiO₃). No shift of a surface species from a free molecule was checked against measurements, and such a one also has the error of the face's vacuum level. The lines are for this coverage, and include the field of the species in the other cells. In three PBEsol tests outside metals, a quarter of the coverage moved a line by 0.14 to 0.37 eV, or 14 to 27% of the species' change to the vacuum level. A line also depends on its structure: bonds 0.02 Å shorter moved one molecule's Hf 4f by 0.22 eV.", "substrate": {"about": "Its own lines are of a hole on one atom near the clean slab's middle, which is only 4 Å under its outermost atoms, moved by their initial-state shifts to the mean of that element's atoms there.", "binding_energy_eV": {"In 3d5/2": {"r²SCAN": 449.21, "HSE06": 449.18, "PBEsol": 449.12}, "P 2p3/2": {"r²SCAN": 133.32, "HSE06": 133.34, "PBEsol": 133.51}}, "electronic_permittivity_in_the_slab's_middle_in_r²SCAN": 10.7, "change_of_the_vacuum_level_from_the_clean_face's_in_r²SCAN_eV": 0.7}, "lines": [{"line": "W 4f7/2", "atom": "W1", "which_is": "W in F5W, bonded to 5 F, and to P of the surface", "atoms_like_it_with_itself": 1, "bond_lengths_ang": {"F": [1.83, 1.84, 1.88, 1.9, 1.92], "surface P": [2.39]}, "height_over_the_clean_face's_outermost_heavy_atom_ang": 1.6, "doubt": "Its energy was slow to settle, probably as electrons drifted into a level that the hole pulls down. So every functional's value may include some or all of that transfer, and a measured line may be split, or lie higher. ", "binding_energy_eV": {"r²SCAN": 40.3, "HSE06": 40.79, "PBEsol": 39.83}, "shifts": [{"from": "free WF6's W bonded to 6 F", "eV": {"r²SCAN": -5.57, "HSE06": -5.65, "PBEsol": -5.35}, "initial-state_part_in_r²SCAN_eV": -1.49, "final-state_part_in_r²SCAN_eV": -4.08}], "in_r²SCAN": {"bader_charge_without_and_with_the_hole_e": [2.97, 2.61], "species'_gain_of_bader_electrons_with_the_hole": 1.03, "correction_for_the_hole's_images_already_included_eV": 1.9}}, {"line": "F 1s", "atom": "F2", "which_is": "F, bonded to In of the surface", "atoms_like_it_with_itself": 1, "bond_lengths_ang": {"surface In": [1.97]}, "height_over_the_clean_face's_outermost_heavy_atom_ang": 1.2, "binding_energy_eV": {"r²SCAN": 687.45, "HSE06": 687.32, "PBEsol": 687.47}, "shifts": [{"from": "free WF6's F bonded to W", "eV": {"r²SCAN": -5.94, "HSE06": -6.13, "PBEsol": -5.87}, "initial-state_part_in_r²SCAN_eV": -4.02, "final-state_part_in_r²SCAN_eV": -1.92}], "in_r²SCAN": {"bader_charge_without_and_with_the_hole_e": [-0.73, 0.0], "species'_gain_of_bader_electrons_with_the_hole": 0.19, "correction_for_the_hole's_images_already_included_eV": 2.16}}, {"line": "F 1s", "atom": "F3", "which_is": "F in F5W, bonded to W", "atoms_like_it_with_itself": 1, "bond_lengths_ang": {"W": [1.88]}, "height_over_the_clean_face's_outermost_heavy_atom_ang": 3.0, "doubt": "Its energy was slow to settle, probably as electrons drifted into a level that the hole pulls down. So every functional's value may include some or all of that transfer, and a measured line may be split, or lie higher. ", "binding_energy_eV": {"r²SCAN": 689.24, "HSE06": 689.28, "PBEsol": 689.21}, "shifts": [{"from": "free WF6's F bonded to W", "eV": {"r²SCAN": -4.15, "HSE06": -4.18, "PBEsol": -4.13}, "initial-state_part_in_r²SCAN_eV": -1.6, "final-state_part_in_r²SCAN_eV": -2.55}], "in_r²SCAN": {"bader_charge_without_and_with_the_hole_e": [-0.59, 0.04], "species'_gain_of_bader_electrons_with_the_hole": 0.64, "correction_for_the_hole's_images_already_included_eV": 2.27}}, {"line": "F 1s", "atom": "F4", "which_is": "F in F5W, bonded to W", "atoms_like_it_with_itself": 4, "bond_lengths_ang": {"W": [1.9]}, "height_over_the_clean_face's_outermost_heavy_atom_ang": 0.8, "doubt": "Its energy was slow to settle, probably as electrons drifted into a level that the hole pulls down. So every functional's value may include some or all of that transfer, and a measured line may be split, or lie higher. ", "binding_energy_eV": {"r²SCAN": 690.26, "HSE06": 690.26, "PBEsol": 690.15}, "shifts": [{"from": "free WF6's F bonded to W", "eV": {"r²SCAN": -3.13, "HSE06": -3.19, "PBEsol": -3.19}, "initial-state_part_in_r²SCAN_eV": -0.7, "final-state_part_in_r²SCAN_eV": -2.43}], "in_r²SCAN": {"bader_charge_without_and_with_the_hole_e": [-0.68, -0.01], "species'_gain_of_bader_electrons_with_the_hole": 0.43, "range_of_the_like_atoms'_initial-state_shifts_from_this_one_eV": [-0.21, 0.13], "correction_for_the_hole's_images_already_included_eV": 2.02}}, {"line": "In 3d5/2", "atom": "In5", "which_is": "surface In bonded to 3 P, and to F of the species", "atoms_like_it_with_itself": 1, "bond_lengths_ang": {"P": [2.51, 2.54, 2.74], "species F": [1.97]}, "height_over_the_clean_face's_outermost_heavy_atom_ang": -0.3, "binding_energy_eV": {"r²SCAN": 449.15, "HSE06": 449.16, "PBEsol": 449.04}, "shifts": [{"from": "the substrate's own line", "eV": {"r²SCAN": -0.07, "HSE06": -0.02, "PBEsol": -0.08}, "initial-state_part_in_r²SCAN_eV": -0.43, "final-state_part_in_r²SCAN_eV": 0.36}], "in_r²SCAN": {"bader_charge_without_and_with_the_hole_e": [1.21, 1.41], "correction_for_the_hole's_images_already_included_eV": 2.01}}, {"line": "P 2p3/2", "atom": "P6", "which_is": "surface P bonded to 3 In, and to W of the species", "atoms_like_it_with_itself": 1, "bond_lengths_ang": {"In": [2.6, 2.61, 2.74], "species W": [2.39]}, "height_over_the_clean_face's_outermost_heavy_atom_ang": -0.3, "doubt": "Its energy was slow to settle, probably as electrons drifted into a level that the hole pulls down. So every functional's value may include some or all of that transfer, and a measured line may be split, or lie higher. ", "binding_energy_eV": {"r²SCAN": 133.68, "HSE06": 133.81, "PBEsol": 133.77}, "shifts": [{"from": "the substrate's own line", "eV": {"r²SCAN": 0.36, "HSE06": 0.47, "PBEsol": 0.27}, "initial-state_part_in_r²SCAN_eV": 0.14, "final-state_part_in_r²SCAN_eV": 0.22}], "in_r²SCAN": {"bader_charge_without_and_with_the_hole_e": [-0.91, -0.92], "correction_for_the_hole's_images_already_included_eV": 2.02}}], "agreement_of_the_functionals": {"shifts_whose_sign_they_agree_on": 5, "shifts_whose_sign_they_disagree_on": 0, "other_shifts_within_0.1_eV_of_zero_in_one_or_more": 1, "their_mean_span": "0.15 eV, or 5% of the shifts' mean size"}, "clean_face's_top_atoms'_binding_energies_in_r²SCAN_eV": ["P bonded to 3 In, 0.0 Å deep: 133.15", "In bonded to 3 P, 0.7 Å deep: 449.51"], "structure": {"about": "In Å, with z along the outward normal. The atoms with lines are numbered, and the rest of the species and the slab's nearest atoms follow.", "cell_ang": [[12.486, 0.0, 0.0], [0.0, 11.772, 0.0], [0.0, 0.0, 22.0]], "atoms": ["W1 0.00 0.00 0.00", "F2 1.71 -3.98 -0.36", "F3 -0.13 1.29 1.36", "F4 1.32 1.14 -0.76", "In5 2.31 -2.90 -1.89", "P6 0.01 -1.43 -1.92", "F -1.33 1.13 -0.81", "F -1.31 -0.97 0.86", "F 1.35 -0.88 0.88", "P 4.20 -1.28 -1.54", "P 2.12 -4.46 -3.88", "In -2.00 3.18 -2.15", "In 2.07 3.21 -2.13", "In -2.26 -2.64 -2.27", "In 0.04 0.06 -4.06", "P -2.08 1.42 -3.96", "P 2.14 1.43 -3.94"]}, "run_times": ["the ground state of a slab in VASP, in PBEsol and then r²SCAN, with its answer to a field (67 atoms): 1,081 s on 16 vCPUs (AMD EPYC).", "the ground state of a slab in VASP, in PBEsol and then r²SCAN and then HSE06 (67 atoms): 1,725 s on 16 vCPUs (AMD EPYC).", "a core hole of a slab in VASP, in PBEsol and then r²SCAN, 6 runs (67 atoms): 564 to 759 s each on 16 vCPUs (AMD EPYC, Intel Xeon).", "a core hole of a slab in VASP, in PBEsol and then r²SCAN and then HSE06, 6 runs (67 atoms): 1,317 to 1,552 s each on 16 vCPUs (AMD EPYC, Intel Xeon)."]}